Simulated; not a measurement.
{"formula": "Ca8Fe5W3O24", "space_group": "P-1", "property": "electric field gradients and quadrupole couplings", "method": {"name": "r²SCAN+U (U = 2.5 eV on Fe and 3 eV on W)", "program": "dft", "known_error": "In our tests on 74 crystals, none a known magnet or with a U, 83 quadrupole couplings lay typically 10% from the measured ones, but small ones can be far off, and in four salts with nearly degenerate d orbitals Fe's Mössbauer splittings were mostly 1.6 to 3 times too large."}, "notes": ["The gradients are for atoms at rest. Vzz is the tensor's principal value of largest size. A coupling is the size of eQVzz/h, for the isotope's tabulated quadrupole moment Q (Stone, IAEA, INDC(NDS)-0833, 2021). A site's number counts its element's sites in the structure's order.", "Spin–orbit coupling is left out, which can move the gradients at and beside W. In our tests it moved some heavy elements' by next to nothing, and Bi's in Bi₂Se₃ by over half.", "We haven't compared a gradient at W1 and W2 with measurement, so the known error doesn't cover it.", "The gradients are those of the magnetic state, whose order, uneven filling of the orbitals or slight distortion can give a site a gradient or an asymmetry that the structure's symmetry forbids. Where it makes a site's atoms differ, the largest is given. An NQR line leaves out the hyperfine field of that order, which would split it.", "The remaining notes are on the crystal's structure and ground state.", "r²SCAN+U can choose the wrong magnetic order, or give one to a crystal that really has none."], "caution": "Some of these results are doubtful; see the notes after them.", "values": {"sites": {"Ca1": {"Vzz_1e21_V_per_m2": -2.47, "asymmetry": 0.47, "isotope": "43Ca", "quadrupole_coupling_size_MHz": 2.43, "highest_NQR_line_MHz": 0.51}, "Ca2": {"Vzz_1e21_V_per_m2": -2.86, "asymmetry": 0.44, "isotope": "43Ca", "quadrupole_coupling_size_MHz": 2.82, "highest_NQR_line_MHz": 0.592}, "Ca3": {"Vzz_1e21_V_per_m2": -1.89, "asymmetry": 0.97, "isotope": "43Ca", "quadrupole_coupling_size_MHz": 1.86, "highest_NQR_line_MHz": 0.359}, "Ca4": {"Vzz_1e21_V_per_m2": -2.08, "asymmetry": 0.35, "isotope": "43Ca", "quadrupole_coupling_size_MHz": 2.05, "highest_NQR_line_MHz": 0.434}, "Fe1": {"Vzz_1e21_V_per_m2": -1.87, "asymmetry": 0.04}, "Fe2": {"Vzz_1e21_V_per_m2": -10.2, "asymmetry": 0.18}, "Fe3": {"Vzz_1e21_V_per_m2": -9.87, "asymmetry": 0.29}, "Fe4": {"Vzz_1e21_V_per_m2": 4.66, "asymmetry": 0.24}, "W1": {"Vzz_1e21_V_per_m2": -7.08, "asymmetry": 0.26}, "W2": {"Vzz_1e21_V_per_m2": 7.93, "asymmetry": 0.17}, "O1": {"Vzz_1e21_V_per_m2": 2.31, "asymmetry": 0.57, "Vzz_axis": "along a (towards a neighbouring Fe)", "isotope": "17O", "quadrupole_coupling_size_MHz": 1.43, "highest_NQR_line_MHz": 0.406}, "O2": {"Vzz_1e21_V_per_m2": 4.55, "asymmetry": 0.26, "Vzz_axis": "towards a neighbouring Fe", "isotope": "17O", "quadrupole_coupling_size_MHz": 2.82, "highest_NQR_line_MHz": 0.834}, "O3": {"Vzz_1e21_V_per_m2": 4.82, "asymmetry": 0.04, "Vzz_axis": "towards a neighbouring Fe", "isotope": "17O", "quadrupole_coupling_size_MHz": 2.98, "highest_NQR_line_MHz": 0.895}, "O4": {"Vzz_1e21_V_per_m2": 2.33, "asymmetry": 0.91, "Vzz_axis": "along b (towards a neighbouring Fe)", "isotope": "17O", "quadrupole_coupling_size_MHz": 1.44, "highest_NQR_line_MHz": 0.386}, "O5": {"Vzz_1e21_V_per_m2": 3.2, "asymmetry": 0.31, "Vzz_axis": "towards a neighbouring Fe", "isotope": "17O", "quadrupole_coupling_size_MHz": 1.98, "highest_NQR_line_MHz": 0.583}, "O6": {"Vzz_1e21_V_per_m2": 3.06, "asymmetry": 0.39, "Vzz_axis": "towards a neighbouring Fe", "isotope": "17O", "quadrupole_coupling_size_MHz": 1.9, "highest_NQR_line_MHz": 0.554}, "O7": {"Vzz_1e21_V_per_m2": 4.77, "asymmetry": 0.31, "Vzz_axis": "along a (towards a neighbouring Fe)", "isotope": "17O", "quadrupole_coupling_size_MHz": 2.95, "highest_NQR_line_MHz": 0.869}, "O8": {"Vzz_1e21_V_per_m2": 3.6, "asymmetry": 0.09, "Vzz_axis": "towards a neighbouring Fe", "isotope": "17O", "quadrupole_coupling_size_MHz": 2.23, "highest_NQR_line_MHz": 0.667}, "O9": {"Vzz_1e21_V_per_m2": 2.03, "asymmetry": 0.79, "Vzz_axis": "towards a neighbouring Fe", "isotope": "17O", "quadrupole_coupling_size_MHz": 1.25, "highest_NQR_line_MHz": 0.343}, "O10": {"Vzz_1e21_V_per_m2": 2.42, "asymmetry": 0.26, "Vzz_axis": "towards a neighbouring Fe", "isotope": "17O", "quadrupole_coupling_size_MHz": 1.5, "highest_NQR_line_MHz": 0.444}, "O11": {"Vzz_1e21_V_per_m2": 3.24, "asymmetry": 0.61, "Vzz_axis": "along b (towards a neighbouring Fe)", "isotope": "17O", "quadrupole_coupling_size_MHz": 2.01, "highest_NQR_line_MHz": 0.567}, "O12": {"Vzz_1e21_V_per_m2": 2.28, "asymmetry": 0.61, "Vzz_axis": "along a (towards a neighbouring Fe)", "isotope": "17O", "quadrupole_coupling_size_MHz": 1.41, "highest_NQR_line_MHz": 0.398}}}, "structure": {"cell": {"a": 7.748, "b": 7.752, "c": 9.385, "alpha": 113.61, "beta": 113.61, "gamma": 91.52}, "sites": [["Ca", "2i", 0.1381, 0.6055, 0.7544], ["Ca", "2i", 0.1474, 0.1016, 0.7617], ["Ca", "2i", 0.3293, 0.378, 0.2418], ["Ca", "2i", 0.3409, 0.9132, 0.2405], ["Fe", "1a", 0, 0, 0], ["Fe", "1c", 0, 0.5, 0], ["Fe", "1d", 0.5, 0, 0], ["Fe", "2i", 0.2485, 0.2514, 0.5019], ["W", "1e", 0.5, 0.5, 0], ["W", "2i", 0.2512, 0.7534, 0.4997], ["O", "2i", 0.0131, 0.2284, 0.5547], ["O", "2i", 0.021, 0.7246, 0.9597], ["O", "2i", 0.0985, 0.0835, 0.2554], ["O", "2i", 0.1823, 0.4922, 0.4605], ["O", "2i", 0.1887, 0.6609, 0.258], ["O", "2i", 0.236, 0.434, 0.9536], ["O", "2i", 0.2779, 0.0639, 0.041], ["O", "2i", 0.3135, 0.841, 0.7417], ["O", "2i", 0.3222, 0.016, 0.5496], ["O", "2i", 0.4133, 0.445, 0.7614], ["O", "2i", 0.4804, 0.7633, 0.0513], ["O", "2i", 0.4905, 0.2749, 0.4556]], "relaxed_in": "r²SCAN+U (U = 2.5 eV on Fe and 3 eV on W)", "starting_structure": "a calculated one from the Materials Project"}, "ground_state": {"method": "r²SCAN+U", "program": "dft", "energy_above_hull_meV_per_atom": 11, "magnetic_order": "ferrimagnetic"}, "notes_on_the_results": {"notes": ["By Löwdin's projections, O2's p orbital along the axis of Vzz holds 1.66 electrons, and the two across it 1.74 each on average; O3's p orbital along the axis of Vzz holds 1.66 electrons, and the two across it 1.74 each on average; O7's p orbital along the axis of Vzz holds 1.66 electrons, and the two across it 1.74 each on average. These counts move charge from anions to cations, so they compare only between sites with like neighbours, and to about 0.03 electron. In our tests an imbalance of under 0.2 electron followed the gradient poorly.", "At Ca1, Ca2, Ca3, Ca4, Fe1, Fe2, Fe3, Fe4, W1 and W2, a coarser mesh of k-points may change the gradient by up to a quarter, or by 0.04 × 10²¹ V/m² where it is small.", "Where the asymmetry is near 1, Vzz's sign and axis say little.", "The remaining notes are on the crystal's structure and ground state.", "The electrons with a U may settle in several states, and this is the lowest that a search found in this cell.", "The crystal comes out as a metal with its U, which suits insulators: a U favours moments, and an order of charges or orbitals that would open a gap can be missed."]}, "run_times": {"this_property": ["r²SCAN+U single point with electric field gradients, 2 runs (40 atoms, spin-polarised): 4.5 min (150 k-points) and 42 min (294 k-points) on 16 vCPUs (AMD EPYC).", "r²SCAN+U single point (40 atoms, 240 k-points, spin-polarised): 6.8 min on 32 vCPUs (Intel Xeon).", "Together these used 16 vCPU-hours."]}}